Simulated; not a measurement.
{"series": "A molecule breaks one of a surface atom's bonds (the proton's relay: none; the surface: Ge(100)-(2×1), with one H on each dimer atom; the site: 1; the bond: to *Ge (a back bond); the atom's end groups: Br; the atom's bonds to the solid: 3)", "what_changes": "the etchant", "about": "These values are gathered from the members' own records, and the series may have further members that aren't given here. A pair of members is compared in the methods that have both. The methods disagree on it if two put it in opposite orders, each by more than any stated margin, and it's otherwise too close to tell if one is within that margin. Signs are counted likewise. A percentage is null where the mean size is within the margin. Agreement between methods doesn't show that they're right.", "quantities": [{"quantity": "the reaction energy, in eV", "methods_and_checks": ["Plane-wave PAW DFT on slabs in VASP 6.6.1, with no zero-point terms. A learned potential proposed the structures, r²SCAN+rVV10 converged them, and any other method is a single point on those. Where 17 saddles from the same search were set against experiments, mostly for small molecules on silicon and metals, r²SCAN+rVV10's energy from the gas was off by 0.38 eV on average (70% of their mean size), and too low in 16. Against seven measured activation energies of eliminations from silanes, halodisilanes and germanes in the gas, r²SCAN+rVV10 with zero-point terms was off by 0.18 eV on average (8%), and missed our mark on the changes between like reactions (0.28 eV off, or about 100% of their mean size). On those molecules ωB97M-V (7%) and CCSD(T) (5%) met our marks. The highest step of one atom's removal didn't predict the measured activation energies of eight whole etches of Si and SiO₂, and missed our mark. Three of those, all by halogens or their atoms, had a stage for which no path to a stable product was found, and the other five were off by 0.8 eV on average (about 80%). These checks, and any counts of repeated searches, are from calculations in our DFT code, another code. The quickest 26 of 28 steps that were searched afresh in both codes had the same sort of outcome, though in one a search found only a part of the path. Their r²SCAN+rVV10 barriers and other energies differed by a mean 0.018 eV (under 2%), and by at most 0.05 eV but for two reaction energies (0.13 and 0.28 eV), whose searches probably found different products. The other 2 weren't compared. RPBE has no dispersion term, so can put a state that dispersion binds, as it does a large adsorbed molecule, far too high. The methods' agreement is therefore also counted without it."], "members": [{"member": "Br₂", "note": "Its own record lists a doubt. A search for the etchant's first reaction there has a record of its own.", "r²SCAN+rVV10": -1.08, "HSE06-D3(BJ)": -1.07, "rev-vdW-DF2": -1.12, "RPBE": -0.07}, {"member": "HBr", "r²SCAN+rVV10": 0.07, "HSE06-D3(BJ)": 0.07, "rev-vdW-DF2": 0.04, "RPBE": 0.56}], "agreement": {"margin": 0.03, "all methods but RPBE": {"on_each_member's_sign": {"agree": 2, "disagree": 0}, "on_each_pair's_order": {"agree": 1, "disagree": 0}}, "all methods": {"on_each_member's_sign": {"agree": 2, "disagree": 0}, "on_each_pair's_order": {"agree": 1, "disagree": 0}}, "HSE06-D3(BJ) against r²SCAN+rVV10": {"on_each_member's_sign": {"agree": 2, "disagree": 0}, "on_each_pair's_order": {"agree": 1, "disagree": 0}, "mean_difference": 0.005, "mean_absolute_difference_as_percent_of_the_mean_size": 0.9, "mean_absolute_difference_in_changes_between_members_as_percent_of_their_mean_size": 0.9}, "rev-vdW-DF2 against r²SCAN+rVV10": {"on_each_member's_sign": {"agree": 2, "disagree": 0}, "on_each_pair's_order": {"agree": 1, "disagree": 0}, "mean_difference": -0.035, "mean_absolute_difference_as_percent_of_the_mean_size": 6.1, "mean_absolute_difference_in_changes_between_members_as_percent_of_their_mean_size": 0.9}, "RPBE against r²SCAN+rVV10": {"on_each_member's_sign": {"agree": 2, "disagree": 0}, "on_each_pair's_order": {"agree": 1, "disagree": 0}, "mean_difference": 0.75, "mean_absolute_difference_as_percent_of_the_mean_size": 130.4, "mean_absolute_difference_in_changes_between_members_as_percent_of_their_mean_size": 45.2}}}]}